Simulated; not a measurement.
{"property": "capture of carriers at a defect's level", "host": "4H-SiC", "formula": "SiC", "space_group": "P6_3mc", "defect": "P on a site of C next to an interstitial H", "symbol": "P_C–H_i", "level": "(+2/+1)", "lies_on": "the hexagonal site of C", "method": "Every value is calculated by DFT, and not measured, in our plane-wave PAW DFT code. Each is under its method's name: the screened hybrid HSE06; DD-r²SCAN, which is r²SCAN with a share of 1/ε∞ = 0.151 of unscreened exact exchange; the middle-range hybrid HISS; or plain r²SCAN, whose gap is too narrow. The cell has 160 sites, on r²SCAN's lattice, with a shifted 2×2×2 k-mesh and smooth cutoffs centred on 480 eV (HSE06 and HISS) and 510 eV (DD-r²SCAN and r²SCAN). Each charge's start came from a search of many sites, shapes and spins in r²SCAN and HSE06, on an earlier build. HSE06 relaxed those starts. To find two states that a downhill path joins, one charge's structure is then given the other charge and relaxed. Each method relaxed both states at those spins, and followed each along the line through the minima, with closed shells kept unpolarised. Lower electronic states were searched for at both minima's structures, and not at the other points. The points take a looser SCF tolerance than the default, which moved a test's energy by under 0.2 meV. Where the carrier leaves its orbital on the defect, the difference of the two curves is extended as a straight line. Levels have Kumagai and Oba's correction (Phys. Rev. B 89, 195205), and count from that method's own band edges. The ions beyond the cell are added, as a second vibration that a point charge displaces, to the relaxation energies, Huang–Rhys factors, light, barriers and cross-sections. Cross-sections follow Alkauskas, Yan and Van de Walle (Phys. Rev. B 90, 075202), on each method's anharmonic curves. All take HSE06's electron–phonon coupling with the bands within 26 meV of the edge, uncorrected for the cell's charge, and a point charge's Sommerfeld factor at HSE06's harmonic mean mass. That analysis is by our own code. There is no spin–orbit coupling, dispersion term, vibrational entropy or narrowing of the gap by vibrations.", "lab_check": {"result": "This kind missed most of the marks that were set before it was compared with measurements. Only its levels passed. The figures are HSE06's, mostly for Si, Ge and GaN, and no gate oxide or silicon nitride was checked.", "levels": "Passed in HSE06 and DD-r²SCAN, and missed in the other two. 55 of 57 were found, and missed by 0.13 eV on average (10% of the gap), and by up to 0.67. DD-r²SCAN's missed by 0.13, HISS's by 0.18 and r²SCAN's by 0.28. Differences within a host missed by 0.14 eV, which is 90% of their mean size, though those over 0.2 eV had the right sign in 93% of pairs. The only three in oxides (Ga₂O₃ and ZnO) were all about 0.4 eV too shallow (34 to 71% of their depth). HSE06's gaps of GaN and AlN are 8% too narrow, and the other hybrids' 5 to 16% too wide. Oxides' gaps may be further off.", "relaxation_energies": "Missed. 20 were too large by 0.17 eV on average (53% of the measured mean), as an offset and not a factor, and the other hybrids' were larger still. In GaN about 0.07 eV of that comes from how the measured ones are defined. Changes within a host were good to 28%, and those over 0.1 eV had the right sign in 96% of pairs. Ten phonon energies were 37% too low, largely as they leave out the ions beyond the cell.", "light": "Missed. All 16 energies were too low, by 0.45 eV on average (17%; DD-r²SCAN's missed by 12% and HISS's by 11%) and by up to 1.3 in ZnO, though changes over 0.2 eV within a host all had the right sign. Ten widths in GaN were within 11% on average, but their order was unreliable.", "cross_sections": "Missed badly. 30 of 44 got a value. The 16 that release under three times their relaxation energy were off by a median factor of 10, and by up to 10⁵. The other 14 were off by a median factor of about 6,000, and by up to 10¹⁰ or more, nearly all too low, as were all 7 at attractive centres.", "barriers": "Missed. The cross-sections' own had a value for only 11, which missed by 0.02 eV on average, or as much as their size. Of the 16 classical barriers on the curves, 8 were under 0.1 eV, and the rest were 0.12 to 2.3 eV. So a high barrier or a small cross-section here doesn't show that the real capture is slow."}, "known_error": "A random sample, of 69 levels of 25 defects, was repeated in HSE06 in a cell about twice as large, at one k-point. In gaps over 2 eV the levels moved by 0.3% of the gap on average, the relaxation energies by 1.5% of their mean and the barriers by 5% of theirs. In narrower gaps those were 1.3%, 7% and 27%, the last mostly in a few cases. Cross-sections typically moved under twofold, but at worst by over 10⁵ (in Ge). By the later, fuller set of those repeats, about one in nine distances between the minima, and one in seven Huang–Rhys factors, moved by 10% or more. Searching 26 crossings in all coordinates changed their barriers by about 20% of their mean, and lowered 5 by over 0.1 eV. In a small cell, VASP's HSE06 repeated 172 sums of the two relaxation energies to 0.3% of their mean in the wider gaps, and to 0.5% in the narrower. In one more it ended in another electronic state, and was 55% higher. A barrier that rests on an extended curve is rough. Searching 61 defects again, with three times the random moves, found a lower state at 7 of their 183 stable charges (4%).", "definitions": "Q is the mass-weighted distance along the straight line from the higher charge's minimum (x = 0) to the lower's (x = 1). A charge's relaxation energy is its energy at the other's structure above its own minimum. Its phonon energy is from the cell's curvature along Q about that minimum, and its Huang–Rhys factor counts the phonons in its relaxation. A barrier on the curves is the least classical energy at which the two states meet, with the carrier at its band's edge. Tunnelling or a crossing off the line can make a real activation energy far lower, and a repulsive centre's field adds to it. Marcus's is (released − λ)²/4λ, for the mean relaxation energy λ, where the two are within twofold. A capture is inverted if it releases more than the final charge's relaxation energy. Light's energies are vertical ones, between the level and that band's edge. They're given where they lie in the gap and both charges keep the carrier on the defect, and don't show that it glows. A width is at half height, for a Gaussian. It takes one vibration along the line for all those in the cell, and so is narrower than they would give wherever soft and stiff ones both take part. A cross-section is for direct capture by many phonons alone, into one final structure, and is the coefficient over √(3kT/m), with the density-of-states mass. It leaves out capture through excited or hydrogen-like states, other vibrations, Auger capture and light, so a real one can be far larger. The carrier is taken to be in its band, though many oxides trap holes by themselves. A host's atom between the sites, with an empty site beside it, has sometimes just swung aside by about 1 Å, with its bonds whole. A small v is a vacancy.", "notes_with_values_in_HSE06_unless_they_name_another_method": ["Some of these results are doubtful; see the notes after them."], "band_gap_eV": {"HSE06": 3.14, "DD-r²SCAN": 3.5, "HISS": 3.68, "r²SCAN": 2.61}, "level_above_valence_band_eV": {"HSE06": 1.61, "DD-r²SCAN": 1.73, "HISS": 2.08, "r²SCAN": 1.16}, "distance_between_the_minima_u½Å": {"HSE06": 2.06, "DD-r²SCAN": 2.26, "HISS": 2.87, "r²SCAN": 2.11}, "longest_move_of_an_atom_Å": {"HSE06": 1.35, "DD-r²SCAN": 1.38, "HISS": 2.06, "r²SCAN": 1.34}, "part_of_each_relaxation_energy_from_ions_beyond_the_cell_eV": 0.09, "states": [{"charge": 2, "net_spin_μB": 0, "structure_in_HSE06": "One H lies between the sites, with 1 C at 1.11 Å. One P lies on a 4-fold site of C, with 4 Si at 2.15 to 2.18 Å and 1 H at 2.31 Å. Those two atoms are 2.31 Å apart.", "relaxation_energy_eV": {"HSE06": 1.7, "DD-r²SCAN": 1.77, "HISS": 2.07, "r²SCAN": 1.53}, "phonon_energy_meV": {"HSE06": 185, "DD-r²SCAN": 163, "HISS": 84, "r²SCAN": 176}, "Huang_Rhys_factor": {"HSE06": 9.4, "DD-r²SCAN": 11.0, "HISS": 24.0, "r²SCAN": 8.9}}, {"charge": 1, "net_spin_μB": 1, "structure_in_HSE06": "One H lies between the sites, with 1 P at 1.71 Å, 3 Si at 1.94 to 2.16 Å and 2 C at 2.21 to 2.22 Å. One P lies on a 4-fold site of C, with 1 H at 1.71 Å and 4 Si at 2.15 to 2.18 Å. Those two atoms are 1.71 Å apart.", "relaxation_is_a_rough_one_from_an_extended_curve_in": "HSE06, DD-r²SCAN, HISS and r²SCAN", "relaxation_energy_eV": {"HSE06": 1.63, "DD-r²SCAN": 1.82, "HISS": 3.37, "r²SCAN": 1.59}, "phonon_energy_meV": {"HSE06": 78, "DD-r²SCAN": 75, "HISS": 83, "r²SCAN": 75}, "Huang_Rhys_factor": {"HSE06": 21.0, "DD-r²SCAN": 24.0, "HISS": 40.0, "r²SCAN": 21.0}}], "electron_capture": {"reaction": "P_C–H_i(+2) + e⁻ → P_C–H_i(+1)", "centre": "attractive", "energy_released_eV": {"HSE06": 1.53, "DD-r²SCAN": 1.78, "HISS": 1.6, "r²SCAN": 1.45}, "barrier_rests_on_an_extended_curve_in": "HSE06, DD-r²SCAN, HISS and r²SCAN", "barrier_on_the_curves_eV": {"HSE06": 0.01, "DD-r²SCAN": 0.0, "HISS": "0.2 to 0.3, by where the extension begins", "r²SCAN": 0.01}, "Marcus's_barrier_eV": {"HSE06": 0.0, "DD-r²SCAN": 0.0, "HISS": 0.12, "r²SCAN": 0.0}, "absorbed_light_that_frees_the_carrier_eV": {"HISS": 3.67}, "no_cross_section": "No usable electron–phonon coupling was obtained."}, "hole_capture": {"reaction": "P_C–H_i(+1) + h⁺ → P_C–H_i(+2)", "centre": "repulsive", "energy_released_eV": {"HSE06": 1.61, "DD-r²SCAN": 1.73, "HISS": 2.08, "r²SCAN": 1.16}, "barrier_on_the_curves_eV": {"HSE06": 0.02, "DD-r²SCAN": 0.0, "HISS": 0.0}, "Marcus's_barrier_eV": {"HSE06": 0.0, "DD-r²SCAN": 0.0, "HISS": 0.04, "r²SCAN": 0.03}, "no_cross_section": "No usable electron–phonon coupling was obtained."}, "agreement_between_methods": {"the_level_lies": {"in the gap's upper half": "HSE06 and HISS", "in the gap's lower half": "DD-r²SCAN and r²SCAN"}, "the_lower_barrier_on_the_curves_is": {"neither, within 0.05 eV or both too high": "HSE06 and DD-r²SCAN", "the electron's": "r²SCAN"}, "the_electron's_capture_is": {"not inverted": "HSE06, DD-r²SCAN, HISS and r²SCAN"}, "the_hole's_capture_is": {"not inverted": "HSE06, DD-r²SCAN and r²SCAN", "inverted": "HISS"}, "range_of_λ_among_the_hybrids_as_percent_of_its_mean": 51}, "atoms_in_HSE06": {"orbital_that_takes_the_carrier": "By Löwdin's projections at x = 0.5 and one k-point, which can make like atoms differ, it has 33% on H1 (mostly s), 14% on C1 (mostly p) and 6% on Si3 (mostly p), and 4% on the half of the atoms that is furthest from the defect.", "bonds_and_near_distances_that_change_most_Å_from_+2_to_+1": ["C1–H1 1.112 → 2.360", "H1–P1 2.308 → 1.715", "Si1–H1 1.739 → 2.161", "Si1–C1 2.136 → 1.900", "Si2–C1 1.933 → 1.860", "Si1–C3 1.817 → 1.889"], "columns": "atom | place at x = 0, in Å from the defect's middle | move to x = 1, in Å | moments at x = 0 and 1, in μB | Bader charges likewise", "nearest_atoms": ["P1 | -0.82 -0.20 0.79 | 0.04 -0.02 -0.01 | 0.00 0.14 | -2.09 -1.94", "H1 | 0.82 0.20 -0.79 | -0.34 -1.13 0.65 | 0.00 0.21 | -0.05 -0.17", "C1 | 0.70 0.74 -1.75 | 0.05 -0.01 -0.04 | 0.00 0.02 | -2.20 -2.85", "Si1 | 2.47 -0.26 -1.09 | -0.20 0.07 -0.01 | 0.00 0.04 | 2.83 2.84", "Si2 | -0.94 -0.21 -1.38 | 0.12 0.02 0.00 | 0.00 0.07 | 2.79 2.80", "Si3 | -2.57 0.82 1.51 | 0.01 -0.01 0.00 | 0.00 0.08 | 2.82 2.77", "Si4 | -0.81 -2.22 1.51 | 0.00 -0.01 0.01 | 0.00 0.02 | 2.82 2.81", "Si5 | 0.95 0.82 1.52 | 0.01 0.01 0.01 | 0.00 0.02 | 2.80 2.81", "C2 | 2.34 -0.20 0.79 | 0.00 0.01 0.02 | 0.00 0.02 | -2.83 -2.83", "Si6 | 0.73 2.54 -1.09 | 0.01 -0.06 -0.02 | 0.00 0.01 | 2.86 2.86", "C3 | 3.85 0.71 -1.74 | -0.04 -0.02 0.02 | 0.00 0.01 | -2.86 -2.85"]}, "curves_in_HSE06": {"columns": "x | Q in u½Å | the cell's energy in eV above its own minimum, of P_C–H_i(+2) | of P_C–H_i(+1). Brackets mark a point that the curve leaves out, as one charge's electrons are changing their state there or before it, and a dash one that wasn't obtained.", "points": ["-0.31 | -0.64 | 2.607 | (3.711)", "-0.24 | -0.50 | 1.423 | (2.542)", "-0.17 | -0.35 | 0.628 | (1.763)", "-0.11 | -0.22 | 0.231 | (1.377)", "0.00 | 0.00 | 0.000 | (1.154)", "0.10 | 0.21 | 0.137 | (1.149)", "0.20 | 0.41 | 0.444 | 1.056", "0.30 | 0.62 | 0.799 | 0.916", "0.40 | 0.83 | 1.123 | 0.749", "0.50 | 1.03 | 1.374 | 0.575", "0.60 | 1.24 | 1.537 | 0.405", "0.70 | 1.44 | 1.619 | 0.248", "0.80 | 1.65 | 1.640 | 0.118", "0.90 | 1.86 | 1.628 | 0.031", "1.00 | 2.06 | 1.608 | 0.000", "1.21 | 2.51 | 1.601 | 0.150", "1.43 | 2.95 | (1.600) | 0.594", "1.65 | 3.41 | (1.577) | 1.359"]}, "host_crystal": {"primitive_cell_Å": ["3.0779 0.0000 0.0000", "-1.5390 2.6655 0.0000", "0.0000 0.0000 10.0772"], "supercell_matrix": [[0, 4, 0], [2, -1, -1], [-5, -2, 0]], "nearest_image_Å": 12.3, "means_over_directions_in_r²SCAN": {"optical_permittivity": 6.64, "static_permittivity": 10.0, "mean_longitudinal_optical_phonon_meV": 121}, "masses_of_one_band_and_valley_in_HSE06": {"electron": {"density_of_states": 0.35, "harmonic_mean": 0.34}, "hole": {"density_of_states": 1.6, "harmonic_mean": 0.68}}}, "notes_on_the_results": {"notes_with_values_in_HSE06_unless_they_name_another_method": ["This P_C–H_i(+2) lies 0.19 eV above the lowest that was found at that charge, which lies on the quasi-cubic site of C. The level between the two charges' lowest states, which needs a change of site, is at 1.80 eV from the valence band's edge.", "P_C–H_i(+1) is never the lowest charge (a negative U), by at least 0.65 eV: +2 and 0 are equal at 1.14 eV from the valence band's edge, though their lowest states and its own aren't all on one kind of site.", "In the search for starts this pair at +2 lay above its separated parts at every Fermi level, so there it isn't bound, and would last only while they can't move.", "In HSE06, DD-r²SCAN and r²SCAN an atom moves by over 0.6 Å, so one straight vibration describes the change only roughly.", "In HISS an atom ended over 0.25 Å from its start, so the values are for another structure than HSE06's.", "In HISS the carrier changes its orbital on the defect between the minima. The curves keep to one orbital, so barriers beyond that change are less sure.", "In HISS a curve has a hump between the minima, so the straight line is a poor path, and its barriers, phonon energies and cross-sections may be far off."]}, "run_times": ["HSE06 relaxation and search for lower electronic states in our DFT code, 4 runs (161 atoms): 26 to 46 s each on one H100.", "HSE06 in our DFT code: both charges' relaxations, the points of both curves, and the searches for lower electronic states (161 atoms): 281 s on one H100.", "HSE06 relaxation of the perfect supercell, and band edges in the primitive cell, in our DFT code (160 atoms): 14 s on one H200.", "DD-r²SCAN in our DFT code: both charges' relaxations, the points of both curves, and the searches for lower electronic states (161 atoms): 399 s on one H100.", "DD-r²SCAN relaxation of the perfect supercell, and band edges in the primitive cell, in our DFT code (160 atoms): 15 s on one H200.", "HISS in our DFT code: both charges' relaxations, the points of both curves, and the searches for lower electronic states (161 atoms): 326 s on one H100.", "HISS relaxation of the perfect supercell, and band edges in the primitive cell, in our DFT code (160 atoms): 38 s on one H200.", "r²SCAN in our DFT code: both charges' relaxations, the points of both curves, and the searches for lower electronic states (161 atoms): 1,954 s on 32 vCPUs (Intel Xeon Platinum 8488C).", "r²SCAN relaxation of the perfect supercell, and band edges in the primitive cell, in our DFT code (160 atoms): 17 s on 32 vCPUs (AMD EPYC)."]}